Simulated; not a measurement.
{"formula": "BaTc(PO4)2", "space_group": "C2/m", "property": "relaxed structure and formation energy", "method": {"name": "r²SCAN", "program": "dft", "known_error": "On oxides and halides in our tests, it missed measured formation enthalpies by 0.07 eV per atom and volumes by 1% on average. Its competing phases and elements may have used any of our builds. Put on one zero, their energies agreed within 0.13 meV per atom in nine of ten, but about one magnetic run in fifty ended in another state."}, "notes": ["A learned potential took the relaxation's first steps, and DFT finished it. No distortion of lower symmetry was looked for, except any that an order of spins or orbitals brings, so the crystal may be unstable against one.", "The hull is built from a list of measured and predicted phases of these elements, in the same method. Most of those were relaxed by a learned potential and then loosely by DFT, which in a few left the potential's cell as it was.", "In our tests the cohesive energies of 22 transition metals missed by 0.4 eV per atom on average, and a compound carries its elements' errors in proportion.", "The density takes Tc's mass number as 98.", "A label such as O1 counts that element's sites, in the structure's order.", "The formation energy is relative to bcc Ba, hcp Tc, black P (measured enthalpies usually start from red P or else from white P, which lies higher) and O₂ molecules.", "Our list of phases has no other structure of this formula, so none was compared.", "Technetium has no stable isotope, so this crystal is radioactive.", "Its gap is called direct or indirect in the zone of the magnetic cell, which is twice as large as the crystal's primitive cell and folds its bands.", "r²SCAN can choose the wrong magnetic order, or give one to a crystal that really has none."], "caution": "Some of these results are doubtful; see the notes after them.", "structure": {"cell": {"a": 8.194, "b": 5.236, "c": 7.821, "beta": 94.58}, "sites": [["Ba", "2a", 0, 0, 0], ["Tc", "2c", 0, 0, 0.5], ["P", "4i", 0.3705, 0, 0.7058], ["O", "4i", 0.2378, 0, 0.5573], ["O", "4i", 0.3139, 0, 0.8852], ["O", "8j", 0.0203, 0.2598, 0.3134]], "relaxed_in": "r²SCAN", "before_relaxation": {"source": "a calculated one from the Open Quantum Materials Database", "space_group": "C2/m", "cell": {"a": 8.226, "b": 5.248, "c": 7.763, "beta": 94.2}, "sites": [["Ba", "2a", 0, 0, 0], ["Tc", "2c", 0, 0, 0.5], ["P", "4i", 0.3695, 0, 0.7093], ["O", "4i", 0.2379, 0, 0.5583], ["O", "4i", 0.3133, 0, 0.8915], ["O", "8j", 0.0204, 0.2598, 0.3107]]}}, "values": {"formation_energy_eV_per_atom": -2.52, "energy_above_hull_meV_per_atom": 0, "cohesive_energy_eV_per_atom": 5.67, "band_gap_eV": 1.97, "gap_is_direct": false, "least_direct_gap_eV": 2.0, "density_g_per_cm3": 4.22, "volume_Å3_per_atom": 13.94, "magnetic_order": "antiferromagnetic", "kind_of_order_is_decided_in_this_method": true, "net_moment_μB_per_formula_unit": 0.0, "dimensions_of_bonding": 3, "is_polar": false, "nearest_neighbours_Å": {"P–O": 1.51, "Tc–O": 1.96, "Ba–O": 2.79}, "neighbours": {"Ba": "10 O (2 at 2.79, 4 at 2.80 and 4 at 3.13 Å)", "Tc": "6 O (2 at 1.96 and 4 at 2.01 Å) [TcO₆ octahedron, angles 85 to 95°]", "P": "4 O (1 at 1.51, 1 at 1.53 and 2 at 1.56 Å)", "O1": "1 P at 1.53 Å and 1 Tc at 1.96 Å (P–O–Tc 144°)", "O2": "1 P at 1.51 Å and 3 Ba (1 at 2.79 and 2 at 3.13 Å)", "O3": "1 P at 1.56 Å, 1 Tc at 2.01 Å (P–O–Tc 134°) and 1 Ba at 2.80 Å"}, "shortest_distances_of_other_pairs_Å": {"Ba–Tc": 3.91}, "lowest_mixture_of_other_formulas": [{"formula": "Ba2P2O7", "space_group": "Pnma", "share_of_atoms": 0.458, "formation_energy_eV_per_atom": -3.018, "structure_is_from": "the Materials Project"}, {"formula": "TcP2O7", "space_group": "P2_1", "share_of_atoms": 0.417, "formation_energy_eV_per_atom": -2.136, "structure_is_by_analogy": true}, {"formula": "TcO2", "space_group": "P2_1/c", "share_of_atoms": 0.125, "formation_energy_eV_per_atom": -1.667, "structure_is_from": "the Materials Project"}], "energy_above_that_mixture_meV_per_atom": -38}, "notes_on_the_results": {"notes": ["Through its 10 O, Ba shares edges with 6 Ba, 2 Tc and 4 P, and corners with 2 P. Through its 6 O, Tc shares edges with 2 Ba, and corners with 6 P. Through its 4 O, P shares edges with 2 Ba, and corners with 1 Ba and 3 Tc.", "Without a U, the gap in r²SCAN of a compound with moments on an open d shell can be several times too narrow."]}, "run_times": {"relaxation_and_ground_state": ["The learned potential PET-MAD, first guess at the structure, which DFT may not use (12 atoms): 15 s on 4 vCPUs (Intel Xeon).", "r²SCAN single point, 10 runs: from 6 s (12 atoms, 48 k-points, light settings) to 20 s (12 atoms, 63 k-points, spin-polarised) on 4 vCPUs (AMD EPYC), summing to 1.7 min.", "r²SCAN single point, 4 runs (spin-polarised): from 6 s (24 atoms, 24 k-points, light settings) to 23 s (24 atoms, 128 k-points) on 16 vCPUs (AMD EPYC), summing to 47 s.", "r²SCAN relaxation (12 atoms, 63 k-points, spin-polarised, 8 steps): 11 s on 16 vCPUs (AMD EPYC).", "r²SCAN single point with band energies, 3 runs (24 atoms, 128 k-points, spin-polarised): from 22 s (bands at 15 k-points) to 56 s (bands at 146 k-points) on 16 vCPUs (AMD EPYC), summing to 1.7 min.", "Together these used 51 vCPU-minutes."]}}